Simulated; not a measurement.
{"material": "amorphous SiO₂/largely crystalline HfO₂ with an oxide layer of 75% In and 25% La", "family": "dipole layers between amorphous silica and largely crystalline hafnia", "design": {"dopant": "La", "codopant": "In", "share": 75}, "added_cations_1e14_per_cm2": {"In": 5.44, "La": 1.81}, "method": "Learned potentials made this structure. NEP89 quenched the two films, and PET-MAD relaxed them, and then, with every mass set to 25 u, melted the middle of the stack at 5000 K, held it at 3200 K for 4.5 ps, cooled it to 1400 K in 9 ps and then to 100 K, and relaxed it. r²SCAN at 500 eV (PAW, Γ point, dipole correction) then relaxed it for up to 12 steps, towards 0.12 eV/Å. Atoms tagged 0 stayed where the potentials put them, and those tagged 2 moved as one body. The undoped stacks' and crystalline oxides' values were calculated beforehand in the DFT code, with the same PAW files. A threshold shift is the vacuum step of a blank, which is the same stack with a layer of HfO₂, less this stack's.", "check_against_measurements": "This method missed its check: for six elements, differences between mean shifts were 0.32 V off, where 0.25 was allowed and predicting no change gives 0.44. That supports a large change's direction, and not its size. The other quantities are unchecked. No measured shift was compared for In.", "limits": "There is no silicon channel, gate metal or fixed charge, and the layer was put at the interface by hand. The potentials have no explicit long-range electrostatics. PET-MAD's energies favour large dipoles more than r²SCAN's do, so it probably exaggerates differences between layers. The slab's free faces can set its gap. The melt's height is fixed by an assumed volume for each oxide, which the added thickness mostly repeats.", "note": "This is one small glass. Its step scatters from glass to glass by 0.6 to 1.2 V, depending on the layer, so only the mean of many is a prediction. A state's shares are as the DFT code divides it among the atoms, and another division would give other shares.", "zero_of_the_shifts": "The blank only adds HfO₂ to HfO₂, which should shift nothing, yet its vacuum step lies 0.26 ± 0.05 V from that of the stack with no layer, for an unknown cause. So the zero of these shifts is unsure by about that much, and those from the blank were mostly more negative than the measured ones. This layer's mean shift is negative from the blank and positive from the stack with no layer, so the calculation doesn't show which way it moves a threshold.", "threshold_shift_of_all_cells_V": {"mean": -0.252, "standard_error": 0.069, "cells": 127, "mean_from_the_stack_with_no_layer": 0.016}, "r2SCAN": {"vacuum_step_hafnia_less_silica_eV": -1.091, "slab_gap_eV": 3.177, "highest_filled_state_shares": {"Si": 0.0, "O": 0.95, "Hf": 0.05, "In": 0.0, "La": 0.0}, "lowest_empty_state_shares": {"Si": 0.06, "O": 0.52, "Hf": 0.01, "In": 0.41, "La": 0.0}, "threshold_shift_V": -0.328, "largest_force_left_eV_per_angstrom": 0.098, "dopants": {"In": {"effective_coordination_number": 4.88, "oxygen_bond_angstrom": 2.133, "share_of_its_oxygens_on_Si": 0.71, "share_of_its_oxygens_on_Hf": 0.46}, "La": {"effective_coordination_number": 5.02, "oxygen_bond_angstrom": 2.396, "share_of_its_oxygens_on_Si": 0.18, "share_of_its_oxygens_on_Hf": 0.82}}, "Si_O_Si_bridges": 39, "oxygens_on_one_Si": 18, "O_O_bonds": 0}, "structure_from_the_learned_potentials": {"cell_angstrom": [10.5, 10.5, 29.0], "elements": "Si O O Si Si Si Si O O Si Si O Si O O O O O O Si O O Si O O O O Si O Si O Si O O O O O O Si O O O Si O Si O Si Si O Si O Si Si O O Si O O O O O O O Si O Si O O O O O O O O O Hf Hf Hf O O O Hf O Hf O Hf O Hf Hf Hf O O O Hf O O Hf Hf O O Hf Hf O O O Hf O O Hf O O Hf O O O O O Hf Hf O O Hf O O Hf O O Hf Hf O O O O O O O O O O O Hf O O O O In In O O O La O O In In In O O La O In O O O", "tags": "00011000001101010111011001100101111101110100111110001101111001001010101012121222221222212211211211212121112211121121212211221222211121121121112211111111111111111111", "positions_angstrom": [[0.76, 0.581, 5.894], [4.452, 4.374, 8.06], [8.65, 3.185, 6.783], [1.302, 5.03, 12.65], [9.968, 5.261, 10.29], [4.683, 7.5, 6.594], [5.706, 1.906, 5.987], [0.191, 9.733, 6.601], [2.17, 0.05, 5.242], [8.631, 1.666, 6.194], [6.381, 7.262, 10.608], [5.544, 0.458, 14.525], [9.533, 9.768, 7.743], [10.479, 5.62, 13.382], [4.379, 6.017, 5.981], [0.8, 4.789, 11.105], [1.183, 1.844, 6.819], [5.004, 9.684, 12.237], [8.727, 5.133, 11.323], [9.767, 1.115, 14.206], [5.341, 3.475, 5.722], [5.7, 10.405, 9.64], [3.678, 2.022, 10.941], [3.704, 10.429, 7.497], [3.813, 7.754, 7.949], [10.126, 0.65, 12.708], [10.25, 6.817, 9.791], [9.352, 4.511, 7.387], [2.787, 3.875, 6.083], [7.469, 5.046, 12.334], [4.206, 8.718, 5.603], [9.452, 6.179, 14.439], [10.363, 9.515, 9.15], [1.753, 3.662, 13.342], [9.291, 3.063, 17.85], [6.9, 3.637, 12.739], [7.197, 1.58, 5.444], [4.774, 7.572, 10.35], [3.263, 4.29, 9.213], [7.312, 8.469, 11.119], [8.646, 0.603, 7.437], [3.616, 3.626, 10.655], [1.56, 3.396, 7.031], [2.054, 3.38, 8.576], [3.422, 7.357, 9.47], [7.919, 5.789, 13.82], [1.856, 10.253, 15.373], [5.871, 0.198, 11.267], [2.093, 8.243, 9.96], [7.62, 7.162, 7.742], [9.89, 1.242, 5.201], [4.726, 0.668, 8.527], [5.405, 9.49, 13.817], [2.54, 1.35, 11.846], [8.622, 8.436, 7.739], [0.429, 8.269, 10.06], [7.051, 6.747, 9.204], [3.629, 1.388, 9.455], [6.347, 6.043, 11.713], [9.582, 4.357, 8.983], [0.354, 4.46, 6.752], [0.097, 8.737, 11.603], [4.675, 0.869, 5.267], [4.265, 4.461, 6.436], [1.924, 9.333, 14.011], [3.661, 10.243, 5.872], [2.884, 5.834, 9.507], [8.454, 5.859, 7.158], [1.535, 9.166, 16.512], [5.608, 1.663, 7.604], [5.154, 1.66, 11.533], [6.298, 7.531, 6.855], [5.026, 3.109, 17.933], [6.559, 1.651, 23.797], [10.316, 8.711, 20.156], [5.121, 1.65, 22.271], [4.63, 4.842, 16.788], [10.376, 5.145, 22.267], [6.233, 10.399, 21.984], [9.004, 5.144, 23.735], [3.707, 6.905, 21.792], [10.371, 1.65, 22.268], [10.106, 1.647, 20.136], [5.119, 8.651, 22.277], [3.705, 10.403, 21.789], [7.706, 10.398, 23.369], [8.966, 3.39, 21.784], [3.475, 6.743, 19.519], [7.709, 6.898, 23.369], [7.71, 3.395, 23.367], [5.178, 8.585, 20.008], [2.072, 0.38, 18.662], [3.748, 8.655, 23.749], [0.953, 5.483, 17.377], [7.979, 8.828, 18.997], [8.959, 6.9, 21.784], [3.952, 10.372, 19.47], [8.775, 0.064, 19.717], [1.307, 8.65, 23.796], [10.032, 5.174, 20.019], [2.456, 6.9, 23.374], [6.38, 7.675, 18.583], [6.242, 3.398, 21.976], [1.582, 6.814, 18.823], [3.023, 4.939, 18.177], [3.792, 3.401, 19.598], [0.993, 3.398, 21.976], [6.565, 5.146, 23.797], [0.629, 1.959, 18.409], [4.667, 6.815, 17.899], [8.582, 0.052, 14.571], [2.458, 3.398, 23.37], [6.613, 5.071, 16.396], [6.885, 7.996, 16.674], [0.986, 6.9, 21.983], [10.041, 7.343, 17.739], [0.984, 10.401, 21.983], [9.291, 6.937, 19.604], [2.454, 10.401, 23.373], [9.0, 8.65, 23.739], [4.414, 6.03, 15.063], [4.987, 1.559, 16.366], [3.749, 1.65, 23.745], [3.714, 3.396, 21.788], [2.867, 7.213, 14.487], [6.234, 6.901, 21.985], [1.313, 5.147, 23.796], [10.37, 8.65, 22.269], [5.125, 5.147, 22.272], [1.82, 6.268, 15.872], [10.048, 10.496, 18.061], [9.611, 5.389, 15.868], [8.956, 10.4, 21.782], [4.712, 5.153, 20.189], [4.642, 1.642, 20.186], [6.56, 8.649, 23.799], [4.878, 0.126, 17.746], [2.996, 0.889, 15.619], [1.307, 1.653, 23.798], [7.414, 1.348, 19.485], [1.118, 8.953, 18.533], [1.152, 3.427, 16.876], [3.753, 5.149, 23.741], [8.999, 1.645, 23.742], [7.307, 0.462, 12.031], [2.085, 2.859, 15.125], [7.023, 1.851, 13.689], [6.787, 8.591, 13.905], [9.428, 7.794, 14.474], [7.484, 6.15, 19.205], [8.867, 9.06, 16.416], [9.149, 2.588, 14.406], [4.353, 8.57, 14.596], [6.342, 6.824, 15.042], [8.531, 9.22, 12.658], [1.41, 10.26, 12.175], [6.797, 2.247, 15.798], [4.046, 3.287, 15.606], [7.966, 3.526, 19.637], [1.925, 2.923, 19.473], [8.292, 3.692, 16.123], [2.757, 8.699, 19.658], [0.59, 0.884, 15.189], [2.388, 6.253, 12.85]]}, "structure_after_r2SCAN": {"cell_angstrom": [10.5, 10.5, 29.0], "elements": "Si O O Si Si Si Si O O Si Si O Si O O O O O O Si O O Si O O O O Si O Si O Si O O O O O O Si O O O Si O Si O Si Si O Si O Si Si O O Si O O O O O O O Si O Si O O O O O O O O O Hf Hf Hf O O O Hf O Hf O Hf O Hf Hf Hf O O O Hf O O Hf Hf O O Hf Hf O O O Hf O O Hf O O Hf O O O O O Hf Hf O O Hf O O Hf O O Hf Hf O O O O O O O O O O O Hf O O O O In In O O O La O O In In In O O La O In O O O", "tags": "00011000001101010111011001100101111101110100111110001101111001001010101012121222221222212211211211212121112211121121212211221222211121121121112211111111111111111111", "positions_angstrom": [[0.76, 0.581, 5.894], [4.452, 4.374, 8.06], [8.65, 3.185, 6.783], [1.34, 5.233, 12.488], [9.945, 5.328, 10.236], [4.683, 7.5, 6.594], [5.706, 1.906, 5.987], [0.191, 9.733, 6.601], [2.17, 0.05, 5.242], [8.631, 1.666, 6.194], [6.326, 7.312, 10.551], [5.611, 0.617, 14.361], [9.533, 9.768, 7.743], [10.512, 5.827, 13.21], [4.379, 6.017, 5.981], [0.803, 4.885, 10.986], [1.183, 1.844, 6.819], [5.032, 9.803, 12.114], [8.695, 5.209, 11.245], [9.915, 1.408, 13.837], [5.341, 3.475, 5.722], [5.745, 10.374, 9.537], [3.828, 2.083, 10.936], [3.704, 10.429, 7.497], [3.813, 7.754, 7.949], [10.392, 1.223, 12.333], [10.188, 6.904, 9.77], [9.352, 4.511, 7.387], [2.787, 3.875, 6.083], [7.451, 5.134, 12.256], [4.206, 8.718, 5.603], [9.473, 6.369, 14.259], [10.362, 9.578, 9.138], [1.848, 3.904, 13.173], [9.275, 3.388, 17.583], [6.863, 3.746, 12.677], [7.197, 1.58, 5.444], [4.719, 7.606, 10.34], [3.26, 4.308, 9.195], [7.244, 8.547, 11.003], [8.646, 0.603, 7.437], [3.707, 3.67, 10.612], [1.56, 3.396, 7.031], [2.054, 3.38, 8.576], [3.382, 7.37, 9.455], [7.948, 5.904, 13.695], [1.908, 10.454, 15.116], [5.987, 0.213, 11.132], [2.065, 8.275, 9.928], [7.62, 7.162, 7.742], [9.89, 1.242, 5.201], [4.726, 0.668, 8.527], [5.404, 9.646, 13.697], [2.796, 1.446, 11.975], [8.622, 8.436, 7.739], [0.41, 8.331, 10.05], [7.016, 6.738, 9.184], [3.642, 1.361, 9.492], [6.313, 6.141, 11.693], [9.582, 4.357, 8.983], [0.354, 4.46, 6.752], [0.076, 8.896, 11.561], [4.675, 0.869, 5.267], [4.265, 4.461, 6.436], [1.959, 9.516, 13.766], [3.661, 10.243, 5.872], [2.851, 5.849, 9.467], [8.454, 5.859, 7.158], [1.504, 9.393, 16.242], [5.608, 1.663, 7.604], [5.36, 1.736, 11.366], [6.298, 7.531, 6.855], [4.99, 3.366, 17.696], [6.41, 1.971, 23.486], [10.185, 9.03, 19.852], [4.972, 1.97, 21.96], [4.582, 5.061, 16.527], [10.228, 5.466, 21.956], [6.084, 10.719, 21.673], [8.855, 5.464, 23.424], [3.558, 7.226, 21.48], [10.222, 1.97, 21.957], [9.998, 1.943, 19.831], [4.97, 8.971, 21.965], [3.556, 10.723, 21.477], [7.557, 10.718, 23.058], [8.816, 3.71, 21.472], [3.378, 7.062, 19.224], [7.56, 7.218, 23.058], [7.561, 3.715, 23.056], [5.016, 8.861, 19.723], [1.98, 0.666, 18.345], [3.599, 8.975, 23.438], [0.912, 5.663, 17.1], [7.844, 9.155, 18.717], [8.81, 7.22, 21.473], [3.807, 10.656, 19.197], [8.663, 0.393, 19.41], [1.158, 8.97, 23.485], [9.906, 5.513, 19.691], [2.307, 7.22, 23.062], [6.25, 7.997, 18.301], [6.093, 3.718, 21.664], [1.512, 7.08, 18.475], [2.956, 5.173, 17.856], [3.669, 3.698, 19.314], [0.844, 3.718, 21.665], [6.416, 5.466, 23.485], [0.547, 2.232, 18.109], [4.575, 7.086, 17.602], [8.805, 0.232, 14.132], [2.309, 3.718, 23.059], [6.585, 5.251, 16.161], [6.828, 8.216, 16.414], [0.836, 7.22, 21.672], [9.934, 7.726, 17.461], [0.834, 10.721, 21.671], [9.146, 7.269, 19.296], [2.305, 10.721, 23.062], [8.851, 8.97, 23.428], [4.376, 6.214, 14.789], [5.029, 1.778, 16.176], [3.6, 1.97, 23.434], [3.566, 3.716, 21.476], [2.841, 7.432, 14.253], [6.085, 7.221, 21.674], [1.164, 5.467, 23.485], [10.221, 8.971, 21.958], [4.976, 5.467, 21.961], [1.758, 6.503, 15.599], [9.937, 10.793, 17.737], [9.618, 5.611, 15.697], [8.807, 10.721, 21.471], [4.587, 5.459, 19.886], [4.495, 1.935, 19.885], [6.411, 8.969, 23.488], [4.855, 0.331, 17.528], [3.081, 1.039, 15.394], [1.158, 1.973, 23.486], [7.314, 1.682, 19.149], [0.999, 9.212, 18.229], [1.147, 3.626, 16.563], [3.604, 5.469, 23.43], [8.85, 1.965, 23.43], [7.433, 0.494, 11.849], [2.16, 2.978, 14.882], [7.106, 1.911, 13.485], [6.793, 8.758, 13.773], [9.394, 7.978, 14.248], [7.343, 6.471, 18.913], [8.753, 9.364, 16.146], [9.174, 2.798, 14.173], [4.34, 8.769, 14.496], [6.321, 6.973, 14.835], [8.534, 9.224, 12.513], [1.45, 10.473, 11.954], [6.879, 2.356, 15.62], [4.107, 3.471, 15.344], [7.858, 3.865, 19.311], [1.797, 3.242, 19.179], [8.273, 3.902, 15.836], [2.609, 8.986, 19.386], [0.69, 1.124, 14.882], [2.389, 6.492, 12.592]]}, "run_times": ["melt and quench of 2 cells with the learned potential PET-MAD, 64 runs (164 atoms): 2,007 to 5,425 s each on 4 vCPUs (AMD EPYC, Intel Xeon).", "r²SCAN relaxation, 127 runs (164 atoms): 134 to 1,088 s each on 16 vCPUs (AMD EPYC, Intel Xeon).", "HSE06 single point, 4 runs (164 atoms): 428 to 749 s each on 16 vCPUs (AMD EPYC)."]}